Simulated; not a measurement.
{"formula": "PuSe2IBr", "space_group": "P-1", "property": "Bader charges", "method": {"name": "r²SCAN+rVV10, with Bader's analysis of the density", "program": "our DFT code", "known_error": "In our tests on over 100 crystals, our DFT code's and VASP's mean charges of an element differed by 0.01 e in the median, and by about 0.3 e at most, in perchlorates, where our DFT code's match a calculation with all the electrons."}, "notes": ["A Bader charge is not an oxidation state: in a salt it's usually smaller, and in an alloy it also counts how the atoms share the space.", "Our own script averages the atoms' charges, and gives any maximum of the density on a bond between two like atoms of a non-metal or metalloid to those atoms.", "The values leave out spin–orbit coupling.", "The remaining notes are on the crystal's structure and ground state.", "A partly filled 5f shell has several states in r²SCAN, and a calculation can end in one that is up to 0.1 eV per atom above the lowest, with another gap and another ranking of the magnetic orders.", "r²SCAN puts the filled 5f levels of plutonium too high and the empty ones too low, so the real gap may be much wider than r²SCAN's, as it was by 1.5 to 2 eV in our tests of three dioxides.", "r²SCAN+rVV10 can choose the wrong magnetic order, or give one to a crystal that really has none."], "caution": "The crystal's structure or ground state is in some doubt; see the notes after the results.", "structure": {"cell": {"a": 7.494, "b": 7.39, "c": 7.447, "alpha": 71.06, "beta": 66.1, "gamma": 61.7}, "sites": [["Pu", "2i", 0.2077, 0.1366, 0.4994], ["Se", "2i", 0.396, 0.9471, 0.824], ["Se", "2i", 0.4507, 0.2453, 0.6393], ["I", "2i", 0.1968, 0.5683, 0.229], ["Br", "2i", 0.0356, 0.8245, 0.7361]], "relaxed_in": "r²SCAN+rVV10", "starting_structure": "a calculated one from the Open Quantum Materials Database"}, "values": {"mean_charges_e": {"Pu": 1.83, "Se": -0.36, "I": -0.51, "Br": -0.61}, "mean_basin_volumes_Å3": {"Pu": 19.6, "Se": 31.3, "I": 45.3, "Br": 35.6}}, "ground_state": {"method": "r²SCAN+rVV10", "program": "our DFT code", "energy_above_hull_meV_per_atom": 28, "magnetic_order": "antiferromagnetic"}, "notes_on_the_results": {"notes": ["The remaining notes are on the crystal's structure and ground state.", "The ground state's moments on plutonium are the spins alone, without the orbital moments that spin–orbit coupling brings. The real moments on plutonium, and their order, may be quite different, or they may vanish.", "The ground state's band edges weren't searched for again with spin–orbit coupling, so its gap with that may be too wide."]}, "run_times": {"this_property": ["Our DFT code, r²SCAN+rVV10 single point with Bader charges (20 atoms, 72 k-points, spin-polarised): 3.5 min on 16 vCPUs (Intel Xeon)."]}}